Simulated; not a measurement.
{"formula": "KSrInBr6", "space_group": "P-31c", "property": "orbital make-up of the electronic states", "method": {"name": "r²SCAN+rVV10, with Löwdin's projections of the states", "program": "our DFT code", "known_error": "In our tests on 61 crystals, our DFT code and VASP agreed within 0.05 eV on a centre and 1 point on a share nine times in ten, but another choice of orbitals often changes a share by 10 to 60% of itself, and typically moves a centre by 0.1 eV, or by 0.3 for an early metal's d and 0.7 for a metal's p."}, "notes": ["Our DFT code projects the states on free atoms' orbitals, made orthogonal by Löwdin's method, and our own script averages over energy, so counts and shares are approximate.", "A shell's centre is the mean energy of the middle 80% of its filled states, over all its element's atoms, and its marks are the means around their 10% and 90% points. Its count includes its share of the bonds, so a formally empty shell has one too.", "Energies are from the valence-band top, and states are counted down to −17 eV. A shell may have gaps between its marks, so its centre is a mean and needn't be a level. Weight in a distant band can pull a mark far out, and the centre too.", "The shares of the highest filled and the lowest empty state are means over any states that are degenerate with them. Those within 0.3 eV can differ, since a flatter band nearby can outweigh that state.", "The rest of the states lies in shells that aren't named, such as most elements' outer s, or in no orbital, as between the atoms. Most metals' empty p shells aren't projected on, so their neighbours' counts and shares take in part of that weight.", "The empty d shell of Sr is projected on for the shares, and not for the counts.", "The d shell of Sr is wide enough to take in part of the neighbours' states, so its weight in the filled states can be too high.", "These states are calculated without spin–orbit coupling, which would split Br 4p and In 5p.", "The remaining notes are on the crystal's structure and ground state.", "The gap of a halide in r²SCAN+rVV10 is typically 25 to 35% too narrow, by our tests."], "values": {"filled_shells": {"K 3p": {"electrons_per_atom": 6.0, "centre_eV": -11.67, "lower_mark_eV": -11.8, "upper_mark_eV": -11.6}, "In 5s": {"electrons_per_atom": 0.9, "centre_eV": -5.3, "lower_mark_eV": -13.3, "upper_mark_eV": -4.5}, "In 5p": {"electrons_per_atom": 1.5, "centre_eV": null, "lower_mark_eV": null, "upper_mark_eV": -2.2}, "Br 4p": {"electrons_per_atom": 5.6, "centre_eV": -0.99, "lower_mark_eV": -2.5, "upper_mark_eV": -0.2}}, "shares_within_0.3_eV_of_the_valence_band_top_percent": {"Br 4p": 98, "Sr 4d": 1, "the rest": 1}, "shares_within_0.3_eV_of_the_conduction_band_bottom_percent": {"In 5s": 49, "Br 4p": 37, "Sr 4d": 6, "the rest": 9}, "shares_of_the_highest_filled_state_percent": {"Br 4p": 99}, "shares_of_the_lowest_empty_state_percent": {"In 5s": 42, "Br 4p": 28, "Sr 4d": 4, "the rest": 26}}, "structure": {"cell": {"a": 7.474, "c": 13.27}, "sites": [["K", "2b", 0, 0, 0], ["Sr", "2c", "1/3", "2/3", 0.25], ["In", "2d", "2/3", "1/3", 0.25], ["Br", "12i", 0.0353, 0.3817, 0.6307]], "relaxed_in": "r²SCAN+rVV10", "starting_structure": "a calculated one from the Alexandria database"}, "ground_state": {"method": "r²SCAN+rVV10", "program": "our DFT code", "energy_above_hull_meV_per_atom": 39, "magnetic_order": "none"}, "notes_on_the_results": {"notes": ["Part of In 5p lies far down, among the s bands, which pull its lower mark down to −13.3 eV, and can pull its centre too, which comes out at −5.94 eV, so neither is given as a value.", "The highest energy at which K 3p holds most of the states is −11.61 eV, and the next band begins 7.00 eV above that."]}, "run_times": {"this_property": ["Our DFT code, r²SCAN+rVV10 single point with density of states, 2 runs (18 atoms, 48 k-points, 405-point k-mesh for the density of states): 37 to 44 s each on 16 vCPUs (Intel Xeon).", "Of these, the runs added for the analysis of the shells (methods run: r²SCAN+rVV10) used 9.9 vCPU-minutes.", "Of these, the runs added for the analysis of the band edges (methods run: r²SCAN+rVV10) used 12 vCPU-minutes.", "A calculation may also rest on runs that weren't added for it."]}}